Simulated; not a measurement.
{"step": "N–H + H on an anion → bare N + H₂, in a cell of charge +1", "site": "a dangling bond on N, backed by two Si", "place": "3.2 Å into the amorphous Si₂N₂O from interface 2, Si(001) under Si₂N₂O", "stack": "Si₂N₂O on Si(001)", "series": ["the step X–H + H on an anion → bare X + H₂, in a cell of charge +1 (X is the site's own atom), at the dangling bonds in a stack of Si₂N₂O on Si(001)"], "model": "The clean cell has 244 atoms and is 11.5 × 11.5 Å in the plane. It repeats 18 Å of Si and 10 Å of amorphous Si₂N₂O, with no vacuum. In the plane the Si has r²SCAN's lattice constant (a = 5.444 Å). The film is one small, fully bonded network of about 2.9 g/cm³, which stands in for the glass. The channel's atoms with one, two and three bonds to O or N number 2, 6 and 1 at interface 1, and 2, 6 and 1 at interface 2. The cell is one of 48 networks that were annealed by switching bonds under a model of springs, with eight H atoms on chosen sorts of site. The learned potential PET-MAD relaxed the lowest, and r²SCAN chose among eight for a low energy, a clean gap, a small field in the channel and a usual density. The first choice broke bonds as it aged, and this is a later one. The cell was aged until 47 anneals and pushes with PET-MAD proposed nothing that r²SCAN put 0.01 eV lower. r²SCAN then relaxed its atoms and its period. A real interface has many local structures, and this is only one.", "method": "Plane-wave PAW DFT in our DFT code, with waves that fade out about a cutoff of 510 eV and end at 561, the one k-point (¼, ¼, ¼) and 0.01 eV of Gaussian smearing. A model of springs sketched routes for this step, with its possible partners and the sides from which they meet. PET-MAD and another learned potential followed those, and proposed 6 routes. The meta-GGA r²SCAN took a single point at each one's top, and relaxed the ends of the lowest 5, with all atoms free in a fixed lattice. It ran a climbing-image nudged elastic band of five inner images on 3 of them, and the one with about the lowest top is given, with a preference for the named bonds and for low ends. The values in the screened hybrid HSE06 and the double range-separated hybrid HISS are single points on r²SCAN's structures. A charge's periodic images are removed by this study's own solution of Komsa and Pasquarello's model for layered dielectrics. A band edge is the bulk's in the same functional, lined up by the potential in its layer. Every functional's start, top and end were solved with a search for lower electronic states. This is one step at one site of one model, and another mechanism can be lower. The energies have no vibrations, tunnelling or temperature.", "known_errors": "Against 10 measured activation energies of H₂'s reaction with dangling bonds and of the H's loss, with zero-point terms, HSE06 was 0.35 eV off on average (16% of their size). That missed our marks, but beat predicting no change between like cases. The others' mean misses were: HISS 0.36 eV (17%), r²SCAN 0.39 eV (18%). At the Si and Ge of a channel, its barriers counted from H₂ in the gas were on average 0.33 eV too low (21%), and its energies to free an H atom 0.48 eV too high (18%). Some of the measured barriers count from H₂ dissolved in the oxide, which could move that first error by 0.1 eV (6%) either way. Those are all in Si, SiGe, SiC or SiO₂, and no other material's, passivant's or step's energy was checked. In 162 cases drawn at random, a wider search from another seed found a top over 0.1 eV lower in r²SCAN for 11, by up to 1.05 eV (65% of its barrier). In 124 cases, VASP's r²SCAN barrier on the same structures differed by 0.01 eV on average (0.9%).", "notes": ["In r²SCAN the program warned that an end may lie above its minimum, which would make the barrier from it too low.", "In r²SCAN the path from the end has to climb at least 1.61 eV out of a well past the top, which is more than its barrier. So no rate is given that way.", "In r²SCAN the path passes a well of at least 1.61 eV, so it is more than one step, and only one of its tops was climbed.", "In r²SCAN the path dips at least 0.50 eV under its end on that side of the top, so the barrier from that dip is higher.", "The hybrids' values are single points on r²SCAN's path.", "In r²SCAN another route's start, with the reactants placed otherwise, lies 0.32 eV under this one's, so the barrier from there is that much higher.", "In HSE06, HISS and r²SCAN the top has a hole in the stack's own bands, or on atoms further from the site. Its energy then may depend on this thin cell, so no barrier or reaction energy uses it.", "In HSE06, HISS and r²SCAN the end has two holes in the stack's own bands, or on atoms further from the site. Its energy then may depend on this thin cell, so no barrier or reaction energy uses it."], "conventions": "The reaction energy is the end's less the start's. Each is this route's own local minimum, with the reactants or the products side by side, and their lowest form can lie well under it. Atoms keep their numbers in the clean stack, but for added ones and the site's own H, which follow those, and z runs across the layers. Each near atom is given in one periodic image, so a bond may cross the cell's edge. An IAO charge is an atom's charge in our DFT code's intrinsic atomic orbitals. This thin cell's gap is wider than the bulk's, so it can hold a carrier on atoms that it would leave in a thick layer.", "bonds_in_r²SCAN": {"broken": ["N171–H245", "O226–H246"], "formed": ["H245–H246"]}, "paths": {"r²SCAN": {"note": "These energies are of the electronic state that the band followed. With the atoms unmoved, the search for lower states lowered the top by 0.48 eV. Only the start, top and end were searched.", "distance_along_it_angstrom": [0.0, 1.92, 3.39, 4.86, 6.35, 7.76, 10.22], "uncorrected_energy_eV": [0.0], "lengths_angstrom": {"N171–H245": [1.01, 1.03, 1.04, 1.02, 1.01, 1.91, 2.09], "O226–H246": [1.04, 0.99, 2.45, 2.6, 2.81, 2.77, 2.47], "H245–H246": [3.57, 2.35, 1.66, 1.92, 1.56, 0.76, 0.75]}}}, "hydrogen's_vibrations_in_r²SCAN": {"moving_atoms_with_all_others_held": ["H245", "H246"], "harmonic_modes_per_cm": {"start": [515, 922, 1110, 1259, 2269, 3387], "top": [447, 572, 743, 1139, 1452, 3267], "end": [354, 540, 568, 639, 675, 4270]}, "note": "The top's unstable mode needs atoms that are held here, so it isn't among these, and the top's zero-point term keeps a mode too many.", "zero_point_energy_to_add_eV": {"barrier": {"H": -0.114, "D": -0.081}, "reverse_barrier": {"H": 0.036, "D": 0.025}, "reaction_energy": {"H": -0.15, "D": -0.106}}}, "electrons_in_HSE06": {"gap of Si, eV": 1.13, "start": {"iao_charges": {"H245": 0.32, "H246": 0.39, "N171": -1.06, "O226": -0.76}}, "top": {"iao_charges": {"H245": 0.32, "H246": 0.04, "N171": -1.01, "O226": -0.91}, "hirshfeld_spins": {"H246": 0.33, "N169": 0.31, "N171": 0.1, "H170": 0.09}}, "end": {"iao_charges": {"H245": 0.08, "H246": -0.1, "N171": -1.18, "O226": -0.91}}}, "ends_in_r²SCAN": {"start": [{"atom": "H245", "bonds_angstrom": {"N171": 1.015}}, {"atom": "H246", "bonds_angstrom": {"O226": 1.044}}, {"atom": "N171", "bonds_angstrom": {"H245": 1.015, "Si219": 1.71, "Si187": 1.716}, "bond_angles_degrees": [113.1, 118.0, 120.9]}, {"atom": "O226", "bonds_angstrom": {"H246": 1.044, "Si208": 1.724, "Si181": 1.776}, "bond_angles_degrees": [103.5, 118.3, 134.2]}], "end": [{"atom": "H245", "bonds_angstrom": {"H246": 0.746}}, {"atom": "H246", "bonds_angstrom": {"H245": 0.746}}, {"atom": "N171", "bonds_angstrom": {"Si219": 1.643, "Si187": 1.645}, "bond_angles_degrees": [115.7]}, {"atom": "O226", "bonds_angstrom": {"Si208": 1.602, "Si181": 1.621}, "bond_angles_degrees": [147.4]}]}, "near_atoms_in_r²SCAN_angstrom": {"start": {"H246": [1.73, 0.36, 2.74], "H170": [0.34, -0.67, -0.86], "H245": [-1.22, 0.77, 0.76], "N171": [-0.91, 1.68, 0.45], "O226": [1.84, -0.34, 1.97], "Si219": [-1.19, 2.21, -1.15], "N127": [2.21, 1.91, 0.52], "O234": [0.16, -2.44, 1.36], "Si181": [2.98, 0.44, 0.86], "O232": [-2.88, -0.36, 1.37], "Si208": [1.39, -1.98, 2.29], "Si187": [-0.92, 2.86, 1.7], "N150": [3.36, -0.58, -0.43], "O228": [-2.72, 2.05, -1.62], "O233": [-0.91, 1.97, 3.08], "Si198": [-2.79, -1.71, 2.28], "Si200": [1.92, 2.87, 1.98], "O225": [-1.6, -1.66, 3.34], "N167": [-1.15, 3.92, -0.98], "O244": [2.63, -2.89, 1.82], "O240": [0.96, -1.95, 3.82], "O242": [4.15, 0.85, 1.88], "N142": [1.8, 1.96, 3.54], "N164": [-2.21, 3.96, 1.6], "Si5": [0.11, 2.01, 4.37], "Si3": [-0.53, -1.83, 4.58], "H120": [3.7, -1.5, 3.3]}, "top, those over 0.1 Å from the start": {"H246": [0.0, 0.0, 0.0], "H170": [0.33, -0.59, -0.69], "H245": [-1.53, 0.85, 0.79], "N171": [-1.01, 1.67, 0.47], "O226": [1.8, -0.49, 1.81], "O234": [0.11, -2.58, 1.45], "Si181": [2.88, 0.36, 0.93], "O244": [2.6, -3.0, 1.89], "N142": [1.81, 2.17, 3.65]}, "end, those over 0.1 Å from the start": {"H246": [-0.45, -0.15, 2.51], "H245": [-0.56, 0.13, 1.83], "O226": [1.89, -0.51, 1.79], "O234": [0.09, -2.52, 1.4], "Si181": [2.93, 0.36, 0.91], "O232": [-2.96, -0.39, 1.47], "O233": [-0.95, 2.19, 3.16], "O225": [-1.72, -1.86, 3.46], "N167": [-1.21, 3.95, -1.11], "O244": [2.56, -3.03, 1.88], "N142": [1.8, 2.17, 3.63]}}, "other_routes_in_r²SCAN": ["Its top lies 0.03 eV under the given one's, and in it H246 starts with no bond to the stack.", "Its top lies 0.18 eV over the given one's."], "run_times": ["r²SCAN relaxation in our DFT code (244 atoms): 43 s on 16 vCPUs (AMD EPYC).", "r²SCAN single point with a search for lower states in our DFT code (244 atoms): 87 s on 16 vCPUs (AMD EPYC).", "sketches of the reaction's routes from a model of springs: 4 s on 2 vCPUs (AMD EPYC).", "searches for saddles and their ends with a learned potential, and not DFT (245 atoms): 104 s on one shared H100.", "r²SCAN single point in our DFT code, 6 runs (245 atoms): 45 to 109 s each on 16 vCPUs (AMD EPYC, Intel Xeon).", "r²SCAN relaxation of a reaction's end in our DFT code, 11 runs (243 to 245 atoms): 79 to 966 s each on 16 vCPUs (AMD EPYC, Intel Xeon).", "search of the reaction's routes with the learned potential PET-MAD (245 atoms): 1,194 s on 16 vCPUs (Intel Xeon).", "r²SCAN elastic band in our DFT code, 3 runs (245 atoms): 895 to 3,006 s each on 16 vCPUs (AMD EPYC, Intel Xeon).", "r²SCAN relaxation of a reaction's end in our DFT code, 2 runs (245 atoms): 22 s each on one H100.", "r²SCAN single point with a search for lower states in our DFT code, 4 runs (243 to 245 atoms): 12 to 27 s each on one H100.", "HSE06 single point with a search for lower states in our DFT code, 5 runs (243 to 245 atoms): 29 to 44 s each on one H100.", "HISS single point with a search for lower states in our DFT code, 5 runs (243 to 245 atoms): 45 to 75 s each on one H100.", "r²SCAN displacements of hydrogen in our DFT code, 3 runs (245 atoms): 361 to 824 s each on 16 vCPUs (AMD EPYC, Intel Xeon)."]}